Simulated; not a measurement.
{"formula": "CH6F6N3P", "space_group": "R-3m", "property": "electric field gradients and quadrupole couplings", "method": {"name": "r²SCAN+rVV10", "program": "dft", "known_error": "In our tests on 74 crystals, 83 quadrupole couplings of various elements lay typically 10% from the measured ones, and within 25% four times in five, though small ones can be far off."}, "notes": ["The gradients are for atoms at rest. Vzz is the tensor's principal value of largest size. A coupling is the size of eQVzz/h, for the isotope's tabulated quadrupole moment Q (Stone, IAEA, INDC(NDS)-0833, 2021). A site's number counts its element's sites in the structure's order.", "Our tests had no ²H, and no ¹⁴N in a molecule. Where water or a CH₃, NH₃ or NH₄ group turns, a measured coupling is an average, and can be far smaller.", "The remaining notes are on the crystal's structure and ground state.", "In a crystal of molecules, the gap in r²SCAN+rVV10 was typically 35 to 45% narrower than by G₀W₀ in our tests."], "values": {"sites": {"C": {"Vzz_1e21_V_per_m2": 2.65, "asymmetry": 0.0}, "H": {"Vzz_1e21_V_per_m2": 3.64, "asymmetry": 0.18, "isotope": "2H", "quadrupole_coupling_size_MHz": 0.252, "highest_NQR_line_MHz": 0.2}, "P1": {"Vzz_1e21_V_per_m2": 0.0}, "P2": {"Vzz_1e21_V_per_m2": 0.049, "asymmetry": 0.0}, "N": {"Vzz_1e21_V_per_m2": -9.01, "asymmetry": 0.27, "Vzz_axis": "along c", "isotope": "14N", "quadrupole_coupling_size_MHz": 4.45, "highest_NQR_line_MHz": 3.65}, "F1": {"Vzz_1e21_V_per_m2": 19.5, "asymmetry": 0.02}, "F2": {"Vzz_1e21_V_per_m2": 19.0, "asymmetry": 0.06}}}, "structure": {"cell": {"a": 8.157, "c": 15.672}, "sites": [["C", "6c", 0, 0, 0.2473], ["H", "36i", 0.0248, 0.2613, 0.7519], ["P", "3a", 0, 0, 0], ["P", "3b", 0, 0, 0.5], ["N", "18h", 0.094, 0.906, 0.7528], ["F", "18h", 0.0934, 0.9066, 0.4404], ["F", "18h", 0.0936, 0.9064, 0.0596]], "relaxed_in": "r²SCAN+rVV10", "starting_structure": "a measured one from the Crystallography Open Database"}, "ground_state": {"method": "r²SCAN+rVV10", "program": "dft", "energy_above_hull_meV_per_atom": 0, "magnetic_order": "none"}, "notes_on_the_results": {"notes": ["By Löwdin's projections, N's p orbital along the axis of Vzz holds 1.69 electrons, and the two across it 1.28 each on average. These counts move charge from anions to cations, so they compare only between sites with like neighbours, and to about 0.03 electron. In our tests such counts followed large changes of a gradient, but not always those of about 10%.", "At P1, Vzz is under 0.005 in size, and is counted as zero.", "The remaining notes are on the crystal's structure and ground state.", "Its volume ends 11% smaller and its cell's c ends 8% shorter than in the measured structure from which it began. The calculation leaves out thermal and zero-point expansion."]}, "run_times": {"this_property": ["r²SCAN+rVV10 single point with electric field gradients (34 atoms, 175 k-points): 11 s on 16 vCPUs (Intel Xeon).", "r²SCAN+rVV10 single point (34 atoms, 175 k-points): 10 s on 16 vCPUs (Intel Xeon).", "Together these used 5.6 vCPU-minutes."]}}